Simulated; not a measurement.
{"material": "amorphous Hf₂Sc₂O₇ on monolayer WSe₂", "family": "amorphous insulators on monolayer channels", "design": {"channel": "WSe2", "host": "Hf", "guest": "Sc", "share": 0.5, "nitrogen": 0}, "what": "one periodic stack of amorphous Hf₂Sc₂O₇ and monolayer WSe₂, with two interfaces", "formula": "Hf22Sc22W12H8O81Se24", "method": "A stack is periodic, with one perfect trigonal prismatic sheet of 12 formula units between the two faces of a film of the insulator. The film was melted and quenched alone by the learned potential PET-MAD, with every mass set to 25 u, and four hydrogens on each face, which extra anions balance (two H₂O in an oxide). Restraints kept it within 21 Å, the anions apart, and each hydrogen on an anion near its face. That potential, with D3's dispersion, laid the sheet on the film and set the stack's height. Then r²SCAN+rVV10 relaxed its atoms for up to about eight steps at Γ, and r²SCAN at one other k-point lined up the sheet and the film's middle by the potentials at their atoms. The insulator's edges are medians over 6 cells of the glass alone, which PET-MAD quenched and r²SCAN relaxed. They are from PBE0 with 1/ε∞ of exact exchange, in one snapshot of PET-MAD's zero-point and 300 K vibrations. The sheet is cut from the 2H crystal, as r²SCAN+rVV10 relaxes that. Its edges are the free sheet's in HSE06, each moved as spin–orbit coupling moves r²SCAN's. The code is our DFT code, but for the crystal, the spin–orbit shifts and the glass's ε∞, which are VASP's.", "check_against_measurements": {"summary": "This method failed its check, against 20 barriers for holes by photoemission on MoS₂ and WS₂ of one or more layers. A change of insulator was 1.31 eV off (root mean square), where 0.5 was allowed and predicting no change gives 1.28. The values were 1.0 eV off, and the worst, one each of TiO₂ and ZnO, 2.5 eV. Three changes of channel on silica were 0.95 eV off, against 0.57. Six conduction edges by internal photoemission were from 0.4 eV too low to 1.4 eV too high. These figures are from before hydrogen was tethered to the anions in the melt. The channel's gap, which the barrier for electrons subtracts, is unchecked, as are the density, the permittivity and the bonds.", "properties": {}}, "caveats": ["The barriers rest on the dipoles of the film's faces, which the potential and the assumed amount of hydrogen set, and the standard errors leave that out. The potential feels no long-range field, and nothing keeps a film unpolarised. So a stack's barriers are for the film's middle, between faces whose own can differ by 2 eV. An insulator that is grown on a sheet may meet it quite differently, and its screening of the sheet's gap isn't included.", "A stack has a gap if r²SCAN gives it over 0.3 eV at its one k-point. The others are averaged in, and the mean is unsound if they are the majority.", "By our own rule, a cell is partly crystallised if its cations' strongest Bragg peak is over half a perfect crystal's. Glassy ones have 0.15 to 0.4 of it, and some lie between.", "The hybrid's gaps of these glasses can miss those of real films by about 2 eV either way. Silica's is 9.9 eV against a measured 8.9 (Afanas'ev and Stesmans, 2000).", "The quick quench leaves defects in some films, such as molecules of water, or silicon with under four anions."], "this_stack": {"electron_barrier_ev": 1.885, "hole_barrier_ev": 2.431, "r2scan_gap_at_one_k_point_ev": 2.254}, "mean_of_all_stacks": {"electron_barrier_ev": 2.032, "hole_barrier_ev": 2.284, "percent_with_a_gap": 100.0}, "partly_crystallised": false, "strongest_bragg_peak_of_the_cations": 0.2, "closest_pair_across_without_hydrogen": {"atoms": "Se–O", "angstrom": 2.91}, "hydrogens_on_no_anion": 0, "oxygens_with_two_or_more_hydrogens": 0, "quench_ps": 14.7, "structure_from_learned_potential": {"lattice_angstrom": [[11.424, 0.0, 0.0], [-5.712, 9.894, 0.0], [0.0, 0.0, 22.094]], "sites_fractional": [["W", 0.1712, 0.6549, 0.0763], ["Se", 0.8353, 0.3176, 0.0029], ["Se", 0.8389, 0.3198, 0.1494], ["W", 0.3365, 0.9865, 0.0772], ["Se", 0.0043, 0.6548, 0.0015], ["Se", 0.0042, 0.6531, 0.1522], ["W", 0.1705, 0.1534, 0.0756], ["Se", 0.8382, 0.8208, 0.0028], ["Se", 0.838, 0.8206, 0.1531], ["W", 0.3379, 0.4881, 0.076], ["Se", 0.0034, 0.1522, 0.0005], ["Se", 0.0051, 0.1547, 0.1512], ["W", 0.5038, 0.8208, 0.078], ["Se", 0.1717, 0.4883, 0.0004], ["Se", 0.1707, 0.4873, 0.151], ["W", 0.5048, 0.3206, 0.0767], ["Se", 0.1705, 0.986, 0.001], ["Se", 0.1707, 0.9886, 0.1522], ["W", 0.6713, 0.6545, 0.0777], ["Se", 0.3392, 0.3213, 0.0006], ["Se", 0.3371, 0.3209, 0.1508], ["W", 0.838, 0.9869, 0.0775], ["Se", 0.5061, 0.6563, 0.0025], ["Se", 0.5031, 0.6531, 0.1526], ["W", 0.6687, 0.1514, 0.0776], ["Se", 0.339, 0.8215, 0.0014], ["Se", 0.3363, 0.8203, 0.1526], ["W", 0.8377, 0.4881, 0.0766], ["Se", 0.5032, 0.1522, 0.0024], ["Se", 0.5034, 0.1537, 0.1527], ["W", 0.0046, 0.8209, 0.0774], ["Se", 0.6716, 0.4887, 0.0017], ["Se", 0.6709, 0.4869, 0.152], ["W", 0.006, 0.3199, 0.0755], ["Se", 0.6713, 0.9869, 0.003], ["Se", 0.6707, 0.9865, 0.1533], ["O", 0.7403, 0.8696, 0.3495], ["O", 0.6069, 0.5267, 0.7869], ["O", 0.2624, 0.8299, 0.5143], ["O", 0.7737, 0.8342, 0.7546], ["Sc", 0.646, 0.5321, 0.5206], ["Hf", 0.7815, 0.2723, 0.3309], ["O", 0.1325, 0.3354, 0.5421], ["O", 0.3554, 0.5522, 0.5859], ["Hf", 0.3757, 0.0867, 0.7485], ["O", 0.2783, 0.0286, 0.4065], ["Hf", 0.3929, 0.4518, 0.6536], ["O", 0.5655, 0.6893, 0.6608], ["Hf", 0.4821, 0.2526, 0.5949], ["Sc", 0.71, 0.2662, 0.8196], ["Sc", 0.3232, 0.4431, 0.4982], ["O", 0.9473, 0.2906, 0.278], ["Sc", 0.9389, 0.8739, 0.8144], ["O", 0.8234, 0.6539, 0.6896], ["Hf", 0.782, 0.7971, 0.6611], ["O", 0.1116, 0.1428, 0.398], ["O", 0.0338, 0.2477, 0.7163], ["O", 0.2526, 0.3478, 0.8362], ["Sc", 0.4327, 0.0599, 0.3349], ["O", 0.3046, 0.9716, 0.8314], ["Sc", 0.6, 0.9223, 0.3332], ["Sc", 0.3767, 0.638, 0.3252], ["O", 0.4834, 0.5319, 0.3464], ["O", 0.2334, 0.2516, 0.6554], ["O", 0.5694, 0.106, 0.5992], ["O", 0.4344, 0.3884, 0.5599], ["Hf", 0.0342, 0.6019, 0.8182], ["O", 0.0395, 0.7765, 0.8235], ["O", 0.3655, 0.1011, 0.6571], ["Hf", 0.3934, 0.8254, 0.4504], ["O", 0.3219, 0.4832, 0.7294], ["O", 0.6652, 0.3371, 0.3747], ["O", 0.1847, 0.8674, 0.6327], ["Sc", 0.0164, 0.7021, 0.6625], ["O", 0.6639, 0.5361, 0.4255], ["O", 0.8013, 0.8156, 0.4564], ["O", 0.6536, 0.3656, 0.5518], ["Hf", 0.2229, 0.1016, 0.4721], ["O", 0.1473, 0.3764, 0.4275], ["O", 0.5015, 0.9852, 0.398], ["Sc", 0.1719, 0.5471, 0.5684], ["O", 0.0856, 0.4492, 0.7969], ["O", 0.0131, 0.9105, 0.3491], ["O", 0.3345, 0.102, 0.5424], ["O", 0.178, 0.4939, 0.3289], ["O", 0.041, 0.6758, 0.4322], ["O", 0.2451, 0.6913, 0.8428], ["O", 0.5848, 0.8509, 0.8701], ["O", 0.5899, 0.2332, 0.7405], ["O", 0.054, 0.916, 0.486], ["Hf", 0.4343, 0.8867, 0.8278], ["Hf", 0.454, 0.3913, 0.838], ["Sc", 0.1945, 0.0791, 0.3274], ["O", 0.7355, 0.91, 0.5866], ["O", 0.4166, 0.8002, 0.6159], ["O", 0.9285, 0.6291, 0.331], ["Sc", 0.6861, 0.1623, 0.6796], ["Sc", 0.6285, 0.6948, 0.4068], ["Hf", 0.6274, 0.714, 0.8211], ["Sc", 0.9669, 0.2689, 0.4742], ["Hf", 0.0433, 0.2267, 0.6212], ["O", 0.0771, 0.4247, 0.6382], ["O", 0.022, 0.4693, 0.5036], ["O", 0.8465, 0.569, 0.5077], ["Hf", 0.2881, 0.5394, 0.8102], ["Hf", 0.5016, 0.3775, 0.378], ["O", 0.1678, 0.225, 0.2819], ["O", 0.534, 0.3972, 0.6641], ["O", 0.4749, 0.7941, 0.2764], ["O", 0.4567, 0.5655, 0.8641], ["O", 0.5222, 0.6149, 0.4908], ["O", 0.6238, 0.1036, 0.3], ["O", 0.6761, 0.9827, 0.6992], ["O", 0.3704, 0.252, 0.775], ["O", 0.81, 0.3857, 0.6556], ["O", 0.8466, 0.1786, 0.6183], ["O", 0.5636, 0.3103, 0.8741], ["O", 0.5461, 0.8865, 0.5121], ["Sc", 0.0526, 0.7436, 0.5171], ["Sc", 0.1696, 0.2137, 0.765], ["Hf", 0.1453, 0.0233, 0.6423], ["O", 0.0745, 0.0873, 0.5676], ["O", 0.9949, 0.0687, 0.8062], ["O", 0.9488, 0.0077, 0.6717], ["O", 0.4065, 0.2217, 0.3212], ["Hf", 0.8513, 0.4194, 0.561], ["Sc", 0.1075, 0.7986, 0.3541], ["O", 0.8947, 0.4519, 0.8775], ["Sc", 0.7084, 0.0668, 0.5504], ["Hf", 0.9052, 0.9764, 0.3988], ["O", 0.8432, 0.4587, 0.7731], ["O", 0.7984, 0.4037, 0.266], ["Sc", 0.701, 0.4602, 0.7191], ["Hf", 0.8911, 0.9094, 0.5361], ["O", 0.3672, 0.3091, 0.4455], ["Sc", 0.3638, 0.9377, 0.5908], ["O", 0.256, 0.7325, 0.3764], ["O", 0.426, 0.9339, 0.7398], ["O", 0.2831, 0.6123, 0.4802], ["O", 0.7124, 0.6936, 0.5726], ["Hf", 0.1273, 0.55, 0.4166], ["Sc", 0.8641, 0.0639, 0.7418], ["Hf", 0.0819, 0.2916, 0.3443], ["O", 0.9607, 0.8349, 0.6064], ["O", 0.0715, 0.6162, 0.725], ["O", 0.7949, 0.2486, 0.5098], ["Sc", 0.8374, 0.5247, 0.4127], ["O", 0.8146, 0.2179, 0.7562], ["O", 0.9272, 0.4033, 0.3939], ["O", 0.4597, 0.7322, 0.7801], ["O", 0.8888, 0.1556, 0.3751], ["O", 0.7877, 0.7762, 0.8692], ["O", 0.8842, 0.0636, 0.4886], ["O", 0.028, 0.6113, 0.5893], ["O", 0.2493, 0.943, 0.2976], ["Hf", 0.5417, 0.7344, 0.5662], ["Sc", 0.499, 0.8201, 0.6973], ["Hf", 0.9745, 0.399, 0.7185], ["O", 0.577, 0.0776, 0.8449], ["O", 0.1685, 0.0262, 0.734], ["O", 0.493, 0.7538, 0.3948], ["H", 0.8942, 0.5686, 0.2961], ["H", 0.2132, 0.2673, 0.2444], ["H", 0.9849, 0.3659, 0.2504], ["H", 0.7174, 0.4062, 0.2571], ["H", 0.9211, 0.4426, 0.9178], ["H", 0.6468, 0.9142, 0.8992], ["H", 0.5224, 0.2274, 0.8976], ["H", 0.2069, 0.9031, 0.8305]]}, "structure_after_r2scan": {"lattice_angstrom": [[11.424, 0.0, 0.0], [-5.712, 9.894, 0.0], [0.0, 0.0, 22.094]], "sites_fractional": [["W", 0.215, 0.6725, 0.0736], ["Se", 0.88, 0.3342, 0.0008], ["Se", 0.8846, 0.3399, 0.1473], ["W", 0.3807, 0.0059, 0.0746], ["Se", 0.0484, 0.673, 0.9981], ["Se", 0.0483, 0.6718, 0.1497], ["W", 0.2142, 0.1717, 0.0727], ["Se", 0.8829, 0.8396, 0.999], ["Se", 0.8818, 0.8389, 0.1502], ["W", 0.3827, 0.5076, 0.073], ["Se", 0.0474, 0.1705, 0.997], ["Se", 0.0485, 0.1723, 0.1486], ["W", 0.5476, 0.8386, 0.0749], ["Se", 0.2161, 0.507, 0.997], ["Se", 0.2161, 0.5062, 0.1492], ["W", 0.5491, 0.3393, 0.0738], ["Se", 0.2147, 0.0047, 0.9978], ["Se", 0.2143, 0.0072, 0.1498], ["W", 0.7148, 0.6731, 0.074], ["Se", 0.383, 0.34, 0.9975], ["Se", 0.381, 0.3396, 0.1483], ["W", 0.8819, 0.0054, 0.0744], ["Se", 0.5501, 0.6749, 0.9984], ["Se", 0.5478, 0.6719, 0.1501], ["W", 0.7128, 0.1698, 0.0757], ["Se", 0.3821, 0.8401, 0.9984], ["Se", 0.3802, 0.8388, 0.15], ["W", 0.8814, 0.5064, 0.0736], ["Se", 0.5484, 0.1711, 0.9997], ["Se", 0.5472, 0.1726, 0.1508], ["W", 0.0488, 0.8394, 0.0744], ["Se", 0.7147, 0.5067, 0.9978], ["Se", 0.715, 0.5068, 0.149], ["W", 0.0514, 0.3388, 0.0729], ["Se", 0.7147, 0.0053, 0.9998], ["Se", 0.7145, 0.0041, 0.1511], ["O", 0.7336, 0.8615, 0.3526], ["O", 0.5941, 0.5249, 0.788], ["O", 0.2484, 0.8236, 0.5147], ["O", 0.761, 0.8301, 0.7561], ["Sc", 0.6337, 0.5256, 0.522], ["Hf", 0.7731, 0.2664, 0.3303], ["O", 0.1201, 0.3306, 0.5429], ["O", 0.3423, 0.5445, 0.587], ["Hf", 0.3642, 0.0857, 0.7498], ["O", 0.2662, 0.015, 0.4066], ["Hf", 0.3816, 0.4474, 0.6556], ["O", 0.5495, 0.6832, 0.6634], ["Hf", 0.4701, 0.2473, 0.5953], ["Sc", 0.6988, 0.2651, 0.8199], ["Sc", 0.3094, 0.435, 0.4992], ["O", 0.9409, 0.2848, 0.2797], ["Sc", 0.9251, 0.8722, 0.8159], ["O", 0.8116, 0.6506, 0.6912], ["Hf", 0.7666, 0.7909, 0.6626], ["O", 0.1052, 0.1362, 0.3983], ["O", 0.0209, 0.2446, 0.7166], ["O", 0.2398, 0.3453, 0.839], ["Sc", 0.4237, 0.0503, 0.3349], ["O", 0.2886, 0.9667, 0.8315], ["Sc", 0.5948, 0.9169, 0.3359], ["Sc", 0.367, 0.6339, 0.327], ["O", 0.4715, 0.5256, 0.3476], ["O", 0.2198, 0.2479, 0.6566], ["O", 0.5559, 0.0981, 0.6008], ["O", 0.4207, 0.3803, 0.5603], ["Hf", 0.0204, 0.5986, 0.8186], ["O", 0.0239, 0.7721, 0.8223], ["O", 0.3532, 0.0989, 0.6583], ["Hf", 0.3824, 0.8201, 0.4516], ["O", 0.3081, 0.4753, 0.7318], ["O", 0.6604, 0.3374, 0.3727], ["O", 0.1727, 0.8655, 0.6342], ["Sc", 0.004, 0.6998, 0.6634], ["O", 0.6535, 0.5298, 0.4264], ["O", 0.788, 0.8095, 0.4602], ["O", 0.6437, 0.3611, 0.5539], ["Hf", 0.2162, 0.095, 0.4709], ["O", 0.138, 0.3697, 0.4294], ["O", 0.493, 0.9803, 0.4002], ["Sc", 0.1623, 0.5463, 0.5693], ["O", 0.0721, 0.4456, 0.7974], ["O", 0.0046, 0.9039, 0.3494], ["O", 0.3264, 0.0956, 0.5418], ["O", 0.1685, 0.4876, 0.3314], ["O", 0.0298, 0.67, 0.4321], ["O", 0.2306, 0.6885, 0.8441], ["O", 0.5748, 0.8556, 0.8681], ["O", 0.5783, 0.2312, 0.7409], ["O", 0.04, 0.914, 0.4841], ["Hf", 0.4183, 0.8823, 0.8277], ["Hf", 0.4417, 0.3896, 0.8399], ["Sc", 0.1868, 0.0725, 0.3271], ["O", 0.7227, 0.9015, 0.5878], ["O", 0.3985, 0.7902, 0.6161], ["O", 0.9178, 0.6192, 0.3313], ["Sc", 0.6708, 0.1549, 0.6814], ["Sc", 0.6181, 0.6885, 0.4092], ["Hf", 0.6138, 0.7118, 0.8224], ["Sc", 0.9545, 0.2642, 0.4747], ["Hf", 0.0311, 0.2237, 0.622], ["O", 0.06, 0.42, 0.6372], ["O", 0.012, 0.4664, 0.5045], ["O", 0.8358, 0.5642, 0.5084], ["Hf", 0.2739, 0.5356, 0.8122], ["Hf", 0.4932, 0.3731, 0.3779], ["O", 0.1667, 0.2243, 0.2841], ["O", 0.5209, 0.3918, 0.665], ["O", 0.4684, 0.7908, 0.2788], ["O", 0.4448, 0.5644, 0.8659], ["O", 0.5095, 0.6077, 0.4919], ["O", 0.6162, 0.0957, 0.3026], ["O", 0.6616, 0.9742, 0.6997], ["O", 0.3586, 0.2509, 0.7765], ["O", 0.797, 0.3796, 0.6563], ["O", 0.8321, 0.1692, 0.6211], ["O", 0.5503, 0.3055, 0.8734], ["O", 0.5337, 0.8795, 0.5139], ["Sc", 0.0388, 0.7394, 0.5168], ["Sc", 0.1575, 0.2138, 0.767], ["Hf", 0.1328, 0.0209, 0.6446], ["O", 0.0639, 0.0833, 0.569], ["O", 0.9813, 0.0672, 0.8067], ["O", 0.9361, 0.0017, 0.6727], ["O", 0.398, 0.212, 0.3235], ["Hf", 0.8418, 0.4159, 0.563], ["Sc", 0.0983, 0.7916, 0.3537], ["O", 0.8749, 0.4503, 0.8765], ["Sc", 0.6963, 0.0605, 0.5524], ["Hf", 0.8988, 0.9678, 0.4012], ["O", 0.8307, 0.4532, 0.7721], ["O", 0.782, 0.3832, 0.2608], ["Sc", 0.6874, 0.457, 0.7204], ["Hf", 0.8828, 0.9103, 0.5384], ["O", 0.3589, 0.3019, 0.4453], ["Sc", 0.3499, 0.9323, 0.5918], ["O", 0.2467, 0.7268, 0.3775], ["O", 0.4146, 0.9326, 0.7395], ["O", 0.2722, 0.6071, 0.4811], ["O", 0.691, 0.6786, 0.5772], ["Hf", 0.1171, 0.5437, 0.4178], ["Sc", 0.8511, 0.06, 0.742], ["Hf", 0.0741, 0.2851, 0.346], ["O", 0.9468, 0.8288, 0.6064], ["O", 0.0573, 0.6111, 0.7252], ["O", 0.7849, 0.2443, 0.5129], ["Sc", 0.8265, 0.5172, 0.4136], ["O", 0.8007, 0.2125, 0.7569], ["O", 0.9165, 0.394, 0.3959], ["O", 0.4434, 0.727, 0.7809], ["O", 0.8823, 0.1476, 0.3769], ["O", 0.7731, 0.776, 0.8711], ["O", 0.8729, 0.0607, 0.4907], ["O", 0.0179, 0.6103, 0.5899], ["O", 0.2394, 0.9351, 0.2974], ["Hf", 0.5283, 0.7263, 0.5674], ["Sc", 0.482, 0.8134, 0.6979], ["Hf", 0.9606, 0.3946, 0.7189], ["O", 0.5566, 0.077, 0.8445], ["O", 0.1571, 0.0255, 0.7357], ["O", 0.4837, 0.749, 0.3965], ["H", 0.8821, 0.5693, 0.294], ["H", 0.2102, 0.2679, 0.2467], ["H", 0.9733, 0.3587, 0.2512], ["H", 0.7004, 0.3861, 0.2543], ["H", 0.8942, 0.4452, 0.9185], ["H", 0.6393, 0.9239, 0.895], ["H", 0.5046, 0.2109, 0.8856], ["H", 0.1909, 0.8981, 0.8298]]}, "definitions": "The barrier for holes is the channel's valence edge less the insulator's, and that for electrons is the insulator's conduction edge less the channel's. By our own rule, the glass's valence edge passes over one filled level for every 20 anions, which in oxides usually puts it 0.2 to 0.7 eV under the highest, and with nitrogen can put it further. Its conduction edge passes over up to as many empty levels that are spread over fewer than ten atoms.", "run_times": ["r²SCAN and HSE06 on the channel in our DFT code, 2 runs (3 to 12 atoms): 24 to 45 s each on 16 vCPUs (AMD EPYC, Intel Xeon).", "melt, quench and vibrations of the glass with PET-MAD, 6 runs (99 atoms): 1,914 to 2,050 s each on 4 vCPUs (AMD EPYC).", "r²SCAN relaxation of the glass in our DFT code, 6 runs (99 atoms): 105 to 473 s each on 16 vCPUs (AMD EPYC, Intel Xeon).", "levels of the glass in our DFT code, once with HSE06 and twice with dielectric-dependent PBE0, 6 runs (99 atoms): 345 to 867 s each on 16 vCPUs (AMD EPYC, Intel Xeon).", "melt and quench of the film with PET-MAD, 16 runs (133 atoms): 2,034 to 2,488 s each on 4 vCPUs (AMD EPYC).", "relaxation of the sheet on the film with PET-MAD and D3, 16 runs (169 atoms): 428 to 717 s each on 4 vCPUs (AMD EPYC).", "r²SCAN+rVV10 relaxation of the stack in our DFT code, 16 runs (169 atoms): 106 to 193 s each on 16 vCPUs (AMD EPYC)."]}